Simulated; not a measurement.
{"title": "On GaF₃(01-12) with one added GaF₃ unit, one Ga atom takes 3 Br in exchange for the surface's halide", "sort": "ligand exchange", "process": "A model of a step in thermal atomic layer etching. Materials and reagents are varied systematically, so this pair needn't be a known or workable etch.", "surface": "GaF₃(01-12) with one added GaF₃ unit. The reacting atom is the added Ga. It starts with 6 F as neighbours, of which 1 F is terminal.", "notation": "Each energy is that of its equation's right side less the left, so it's negative where energy is released. What isn't in square brackets is a gas.", "series": [{"series": "On fluorides and fluorinated surfaces, a metal atom takes 3 Br in exchange for the surface's halide", "what_changes": "the surface", "here": "GaF₃(01-12) with one added GaF₃ unit"}, {"series": "On surfaces of GaF₃, a metal atom takes 3 Br in exchange for the surface's halide", "what_changes": "the face or the site", "here": "GaF₃(01-12) with one added GaF₃ unit"}, {"series": "On GaF₃(01-12) with one added GaF₃ unit, one Ga atom takes 3 of an anionic ligand in exchange for the surface's halide", "what_changes": "the ligand", "here": "Br"}, {"series": "On GaF₃(01-12) with one added GaF₃ unit, one Ga atom takes one Br after another", "what_changes": "their number", "here": 3}, {"series": "On fluorides and fluorinated surfaces, a metal atom takes as many Br as its valence", "what_changes": "the surface", "here": "GaF₃(01-12) with one added GaF₃ unit"}], "method": {"slab": "The slab was cut from the crystal, at r²SCAN+rVV10's lattice, as a stoichiometric and nonpolar one whose ending the learned potential PET-MAD chose. Both its sides were relaxed in r²SCAN+rVV10 before its lowest atoms were held. One formula unit was then put on top, in the lowest place that the potential found, as a model of a rough surface. For this record DFT relaxed all but the 56 held atoms of the slab's 196 (Ga₄₉F₁₄₇), in a periodic cell of 14.21 by 14.21 Å at 86° (2.01 nm²) that is 32.5 Å high.", "dft": "Plane-wave PAW DFT in our DFT code, with a cutoff of 570 eV (around which the plane waves fade out), the Γ point alone, Gaussian smearing of 0.02 eV and a dipole correction. Each gas is one molecule in a box, at the same cutoff. Structures were converged on r²SCAN+rVV10's own forces, to 0.03 eV/Å unless a doubt says otherwise, by our optimiser, in which a learned potential only chooses the next point. Each energy is then a single point with a search for lower electronic states, magnetic ones included. The values in HSE06-D3(BJ), rev-vdW-DF2, RPBE and ωB97M-V are such single points on r²SCAN+rVV10's structures, and not those methods' own minima or saddles. RPBE has no dispersion term, so can put a state that dispersion binds, as it does a large adsorbed molecule, far too high.", "search": "Each changed surface was searched with the potential PET-MAD-S 1.6, learned from r²SCAN without spin, with D3(BJ) added, in 432 to 480 relaxations from random starts, short hot dynamics, ligands placed anew and hops of anions. Only forms in which every ligand is whole and bonded to the reacting atom, and no other metal atom has moved by over 1.6 Å, were counted. Those counts include a deeper search, from new starts and with more moves of anions, for the surface with 2 Br on its Ga atom and 2 F fewer, the surface with 3 Br on its Ga atom and 3 F fewer and the surface without its Ga atom and 3 F. The vacancy was also searched without the limit on moves, which gained 0.1 eV at most. Molecules' shapes and spins were searched with the learned potential OrbMol-v2. DFT relaxed the lowest one or few of each, and its own lowest is given. A lower form may exist.", "crystal": "The bulk crystal is GaF₃ in the space group R-3c, relaxed in r²SCAN+rVV10, with a 5×5×5 mesh of k-points."}, "known_errors": ["This sort missed our check against the temperatures at which chlorosilanes and TiCl₄ begin to etch fluoride powders, which tests only an order. Over 17 cases, the energy of an atom's whole removal from one flat face in r²SCAN+rVV10 put 28 of 38 like pairs (74%) in the measured order, where the mark was 75% and chance gives 50%. Those cases rest on seven slabs, and no other ligand or sort of surface was tested.", "A search with twice the effort and another seed led DFT to a form of one of the changed surfaces over 0.1 eV lower in 11 of 46 repeated cases (by up to 1.33 eV). Those repeats were made without any deeper search. On halides, slabs with 1.5 to 2.1 times the atoms changed 12 cases' energies by 0.076 eV on average (2.1% of their mean size), and by at most 0.22. VASP, on the same structures and where it found the same total moments, changed 26 cases' energies by 0.035 eV on average (1.3% of their mean size), and by at most 0.18. A finer k-mesh changed 24 cases' energies by 0.007 eV on average (0.2% of their mean size), and by at most 0.08.", "With two or more ligands on the atom, one search alone can miss a far lower form. ", "Molecules and crystals passed our check of the changes between like cases, against measured or tabulated enthalpies, which include the vibrations that these energies lack. r²SCAN+rVV10's mean errors, with their shares of the enthalpies' mean size, were 0.17 eV (5%) for 19 sublimations of halides, 0.10 eV (9%) for 13 gaseous dimers and adducts, 0.31 eV (33%) for 9 gas reactions that each exchange two to four F for Cl (half of it from InF₃ alone) and 0.33 eV (35%) for 4 reactions that form gaseous acetylacetonates. In the first two groups its values mostly lie above the enthalpies. On r²SCAN+rVV10's structures the four shares were 4, 8, 50 and 52% in HSE06-D3(BJ); 11, 10, 39 and 46% in rev-vdW-DF2; 43, 42, 41 and 53% in RPBE; 4, 5, 35 and 24% in ωB97M-V.", "Energies are electronic ones, extrapolated to no smearing, with no zero-point, thermal or entropy terms and no spin–orbit coupling. They hold for this slab and coverage, and the slab's size wasn't varied for this case.", "These are differences between minima. No barrier was calculated, nor any decomposition of the ligands, and each gas is the one written molecule, though some would condense or form larger ones."], "values": [{"quantity": "energy to take up the last ligand from its acid", "definition": "[the surface with 2 Br on its Ga atom and 2 F fewer] + HBr → [the surface with 3 Br on its Ga atom and 3 F fewer] + HF", "eV": {"r²SCAN+rVV10": -0.15, "HSE06-D3(BJ)": -0.34, "rev-vdW-DF2": -0.24, "RPBE": -0.09, "ωB97M-V": -0.17}, "agreement": "The 4 methods with dispersion agree on the sign, and span 0.19 eV, or 127% of r²SCAN+rVV10's value. RPBE, without dispersion, has the same sign as r²SCAN+rVV10."}, {"quantity": "energy for the atom to leave with its ligands", "definition": "[the surface with 3 Br on its Ga atom and 3 F fewer] → [the surface without its Ga atom and 3 F] + GaBr₃", "eV": {"r²SCAN+rVV10": 2.3, "HSE06-D3(BJ)": 2.03, "rev-vdW-DF2": 1.71, "RPBE": 0.2, "ωB97M-V": 2.17}, "agreement": "The 4 methods with dispersion agree on the sign, and span 0.59 eV, or 26% of r²SCAN+rVV10's value. RPBE, without dispersion, has the same sign as r²SCAN+rVV10."}, {"quantity": "energy for the atom to leave as its plain halide", "definition": "[the starting surface] → [the surface without its Ga atom and 3 F] + GaF₃", "eV": {"r²SCAN+rVV10": 3.0, "HSE06-D3(BJ)": 2.49, "rev-vdW-DF2": 2.16, "RPBE": 0.95, "ωB97M-V": 2.8}, "agreement": "The 4 methods with dispersion agree on the sign, and span 0.84 eV, or 28% of r²SCAN+rVV10's value. RPBE, without dispersion, has the same sign as r²SCAN+rVV10."}, {"quantity": "energy of the whole removal from this site", "definition": "[the starting surface] + 3 HBr → [the surface without its Ga atom and 3 F] + GaBr₃ + 3 HF", "eV": {"r²SCAN+rVV10": 1.44, "HSE06-D3(BJ)": 0.67, "rev-vdW-DF2": 0.63, "RPBE": -0.56, "ωB97M-V": 1.21}, "agreement": "The 4 methods with dispersion agree on the sign, and span 0.81 eV, or 56% of r²SCAN+rVV10's value. RPBE, without dispersion, has the opposite sign to r²SCAN+rVV10."}, {"quantity": "energy of the whole removal from the bulk crystal", "definition": "[one Ga atom's share of the bulk crystal] + 3 HBr → GaBr₃ + 3 HF", "eV": {"r²SCAN+rVV10": 1.36, "HSE06-D3(BJ)": 0.72, "rev-vdW-DF2": 0.69, "RPBE": -0.37, "ωB97M-V": 1.16}, "agreement": "The 4 methods with dispersion agree on the sign, and span 0.67 eV, or 49% of r²SCAN+rVV10's value. RPBE, without dispersion, has the opposite sign to r²SCAN+rVV10."}, {"quantity": "dimerisation energy of the product", "definition": "2 GaBr₃ → (GaBr₃)₂", "eV": {"r²SCAN+rVV10": -0.98, "HSE06-D3(BJ)": -0.97, "rev-vdW-DF2": -0.8, "RPBE": -0.39, "ωB97M-V": -0.89}, "agreement": "The 4 methods with dispersion agree on the sign, and span 0.18 eV, or 18% of r²SCAN+rVV10's value. RPBE, without dispersion, has the same sign as r²SCAN+rVV10."}, {"quantity": "energy to take up the last ligand from another reagent", "definition": "[the surface with 2 Br on its Ga atom and 2 F fewer] + SiBr₄ → [the surface with 3 Br on its Ga atom and 3 F fewer] + SiFBr₃", "eV": {"r²SCAN+rVV10": -0.7, "HSE06-D3(BJ)": -0.74, "rev-vdW-DF2": -0.72, "RPBE": -0.55, "ωB97M-V": -0.71}, "agreement": "The 4 methods with dispersion agree on the sign, and span 0.04 eV, or 6% of r²SCAN+rVV10's value. RPBE, without dispersion, has the same sign as r²SCAN+rVV10."}, {"quantity": "energy of the whole removal from this site by that reagent", "definition": "[the starting surface] + 3 SiBr₄ → [the surface without its Ga atom and 3 F] + GaBr₃ + 3 SiFBr₃", "eV": {"r²SCAN+rVV10": -0.21, "HSE06-D3(BJ)": -0.54, "rev-vdW-DF2": -0.81, "RPBE": -1.94, "ωB97M-V": -0.39}, "agreement": "The 4 methods with dispersion agree on the sign, and span 0.60 eV, at least twice the size of r²SCAN+rVV10's value. RPBE, without dispersion, has the same sign as r²SCAN+rVV10."}], "notes": ["In the search for the surface with 2 Br on its Ga atom and 2 F fewer, the learned potential met a form 0.13 eV below its own lowest, in which a ligand was no longer bonded to the reacting atom, and which DFT didn't calculate. That form was passed over, so the state may be metastable."], "states": {"about": "All of these are r²SCAN+rVV10's, unless a key names another method. An atom's number is its place in the cell, and a bonded neighbour is any atom within about 1.3 times the sum of the covalent radii. A slab's gap and edges are those of the whole thin slab at its k-points, surface states and underside included, so they aren't the material's own. Where a molecule has no bound empty level, its LUMO is a state of its box. The dipole is the whole cell's, and is positive where its positive end is on top. Numbers differ from state to state. Positions are those of the reacting atom, its ligands and their bonded neighbours, or of the atoms around a vacancy, with the vacuum along +z.", "each": [{"state": "the starting surface", "formula": "Ga₄₉F₁₄₇", "bonded_neighbours_Å": {"Ga193": "F195 1.72, F194 1.91, F196 1.93, F177 1.97, F184 1.98, F172 2.29"}, "bonds_that_tie_it_to_the_surface_Å": {"Ga193": [1.91, 1.93, 1.97, 1.98, 2.29]}, "bader_charges_e": {"Ga193": 2.18}, "gap_eV": {"r²SCAN+rVV10": 4.47, "HSE06-D3(BJ)": 6.02}, "band_edges_from_the_vacuum_eV": {"r²SCAN+rVV10": {"highest_filled": -10.18, "lowest_empty": -5.71}, "HSE06-D3(BJ)": {"highest_filled": -11.37, "lowest_empty": -5.35}}, "dipole_e_Å": 0.08, "positions_Å": "F172 0.56 9.53 14.96; F177 -1.67 8.30 16.71; F184 1.10 10.98 16.79; Ga193 -0.15 9.48 17.13; F194 -1.40 10.79 16.54; F195 -0.20 9.50 18.85; F196 1.08 8.05 16.71"}, {"state": "the surface with 2 Br on its Ga atom and 2 F fewer", "formula": "Ga₄₉Br₂F₁₄₅", "other_starts_relaxed_by_dft_lie_higher_by_eV": [0.15, 0.16, 0.2], "bonded_neighbours_Å": {"Ga192": "F193 1.90, F177 2.03, F194 2.03, Br195 2.24, Br196 2.46"}, "bonds_that_tie_it_to_the_surface_Å": {"Ga192": [1.9, 2.03, 2.03]}, "ligands'_bonds_to_metal_atoms_Å": ["Br: Br195–Ga192 2.24", "Br: Br196–Ga44 2.46, Br196–Ga192 2.46"], "rise_from_its_starting_place_Å": 0.28, "bader_charges_e": {"Ga192": 1.81, "Br195": -0.45, "Br196": -0.4, "sum over the ligands": -0.84}, "gap_eV": {"r²SCAN+rVV10": 2.91, "HSE06-D3(BJ)": 3.84}, "dipole_e_Å": 0.52}, {"state": "the surface with 3 Br on its Ga atom and 3 F fewer", "formula": "Ga₄₉Br₃F₁₄₄", "other_starts_relaxed_by_dft_lie_higher_by_eV": [0.34, 0.41, 0.44], "bonded_neighbours_Å": {"Ga191": "F192 1.90, F193 1.99, Br194 2.25, Br195 2.45, Br196 2.72"}, "bonds_that_tie_it_to_the_surface_Å": {"Ga191": [1.9, 1.99]}, "ligands'_bonds_to_metal_atoms_Å": ["Br: Br194–Ga191 2.25", "Br: Br195–Ga44 2.51, Br195–Ga191 2.45", "Br: Br196–Ga15 2.38, Br196–Ga191 2.72"], "rise_from_its_starting_place_Å": 0.44, "bader_charges_e": {"Ga191": 1.7, "Br194": -0.44, "Br195": -0.4, "Br196": -0.47, "sum over the ligands": -1.3}, "gap_eV": {"r²SCAN+rVV10": 3.07, "HSE06-D3(BJ)": 4.0}, "band_edges_from_the_vacuum_eV": {"r²SCAN+rVV10": {"highest_filled": -8.29, "lowest_empty": -5.22}, "HSE06-D3(BJ)": {"highest_filled": -8.85, "lowest_empty": -4.84}}, "dipole_e_Å": 0.62, "positions_Å": "Ga15 -2.31 7.74 15.09; Ga44 1.23 7.72 14.87; Ga191 -0.14 9.89 17.58; F192 -1.37 10.93 16.57; F193 1.10 11.24 16.80; Br194 -0.28 10.51 19.73; Br195 1.41 8.01 17.36; Br196 -2.30 8.26 17.41"}, {"state": "HBr", "formula": "HBr", "bonded_neighbours_Å": {"H1": "Br2 1.42"}, "bader_charges_e": {"H1": 0.13, "Br2": -0.13}}, {"state": "HF", "formula": "HF", "bonded_neighbours_Å": {"H1": "F2 0.92"}, "bader_charges_e": {"H1": 0.72, "F2": -0.72}}, {"state": "the surface without its Ga atom and 3 F", "formula": "Ga₄₈F₁₄₄", "other_starts_relaxed_by_dft_lie_higher_by_eV": [0.28, 0.46], "bonded_neighbours_Å": {"F172": "Ga44 1.84, Ga48 1.94", "F184": "Ga48 1.74", "F177": "Ga15 1.74", "Ga44": "F173 1.83, F96 1.84, F172 1.84, F171 1.85, F175 1.85", "Ga29": "F78 1.83, F135 1.84, F116 1.84, F77 1.85, F97 1.85"}, "gap_eV": {"r²SCAN+rVV10": 4.49, "HSE06-D3(BJ)": 6.03}, "dipole_e_Å": 0.01, "positions_Å": "Ga29 -2.14 11.32 14.68; Ga44 1.17 7.77 14.68; F172 1.01 9.45 15.44; F177 -2.69 8.33 16.70; F184 1.10 11.87 16.70"}, {"state": "GaBr₃", "formula": "GaBr₃", "bonded_neighbours_Å": {"Ga1": "Br4 2.25, Br3 2.25, Br2 2.25"}, "bader_charges_e": {"Ga1": 1.37, "Br2": -0.46, "Br3": -0.46, "Br4": -0.46}, "homo_lumo_gap_eV": {"r²SCAN+rVV10": 4.74, "HSE06-D3(BJ)": 5.56}, "positions_Å": "Ga1 8.22 8.11 8.13; Br2 9.31 8.33 6.18; Br3 6.70 6.47 8.38; Br4 8.63 9.52 9.83"}, {"state": "GaF₃", "formula": "GaF₃", "bonded_neighbours_Å": {"Ga1": "F4 1.72, F2 1.72, F3 1.72"}, "bader_charges_e": {"Ga1": 2.07, "F4": -0.69}}, {"state": "(GaBr₃)₂", "formula": "Ga₂Br₆", "bonded_neighbours_Å": {"Ga1": "Br2 2.26, Br3 2.26, Br4 2.47, Br8 2.47", "Ga5": "Br6 2.26, Br7 2.26, Br8 2.47, Br4 2.47"}, "bader_charges_e": {"Ga1": 1.41, "Ga5": 1.41, "Br8": -0.47}}, {"state": "SiBr₄", "formula": "SiBr₄", "bonded_neighbours_Å": {"Si1": "Br4 2.19, Br3 2.19, Br5 2.19, Br2 2.19"}, "bader_charges_e": {"Si1": 2.72, "Br5": -0.68}}, {"state": "SiFBr₃", "formula": "SiBr₃F", "bonded_neighbours_Å": {"Si1": "F2 1.58, Br3 2.18, Br4 2.18, Br5 2.18"}, "bader_charges_e": {"Si1": 2.94, "F2": -0.86, "Br5": -0.69}}]}, "run_times": ["r²SCAN+rVV10 relaxation in our DFT code, with the learned potential PET-MAD choosing the steps, 15 runs (192 to 196 atoms): 98 to 380 s each on 16 vCPUs (AMD EPYC, Intel Xeon).", "r²SCAN+rVV10 single point in our DFT code, with a search for lower electronic states, 15 runs (192 to 196 atoms): 114 to 470 s each on 16 vCPUs (AMD EPYC, Intel Xeon).", "search for low forms with the learned potential PET-MAD and D3(BJ), 10 runs (192 to 196 atoms): 2,138 to 5,739 s each on 16 vCPUs (AMD EPYC, Intel Xeon).", "rev-vdW-DF2 single point in our DFT code, with a search for lower electronic states, 5 runs (192 to 196 atoms): 91 to 162 s each on 16 vCPUs (AMD EPYC, Intel Xeon).", "RPBE single point in our DFT code, with a search for lower electronic states, 5 runs (192 to 196 atoms): 83 to 146 s each on 16 vCPUs (AMD EPYC, Intel Xeon).", "HSE06-D3(BJ) single point in our DFT code, with a search for lower electronic states, 3 runs (192 to 196 atoms): 747 to 936 s each on 16 vCPUs (Intel Xeon).", "a run of our DFT code that needed more memory, 3 runs (192 to 196 atoms): 757 to 2,303 s each on 16 vCPUs (AMD EPYC, Intel Xeon).", "ωB97M-V single point in our DFT code, with a search for lower electronic states, 3 runs (192 to 196 atoms): 1,040 to 5,273 s each on 32 vCPUs (AMD EPYC, Intel Xeon).", "HSE06-D3(BJ) single point in our DFT code, with a search for lower electronic states, 2 runs (196 atoms): 33 s each on one H100.", "ωB97M-V single point in our DFT code, with a search for lower electronic states, 2 runs (196 atoms): 68 to 72 s each on one H100.", "search for a molecule's low forms with the learned potential OrbMol-v2, 7 runs (2 to 7 atoms): 9 to 16 s each on 8 vCPUs (AMD EPYC, Intel Xeon).", "r²SCAN+rVV10 relaxation of a molecule in our DFT code, with the learned potential OrbMol-v2 choosing the steps, 7 runs (2 to 8 atoms): 12 to 18 s each on 16 vCPUs (AMD EPYC).", "r²SCAN+rVV10 single point of a molecule in our DFT code, with a search for lower electronic states, 6 runs (2 to 5 atoms): 27 to 37 s each on 8 vCPUs (AMD EPYC).", "rev-vdW-DF2 single point of a molecule in our DFT code, with a search for lower electronic states, 6 runs (2 to 5 atoms): 18 to 25 s each on 8 vCPUs (AMD EPYC).", "RPBE single point of a molecule in our DFT code, with a search for lower electronic states, 6 runs (2 to 5 atoms): 9 to 13 s each on 8 vCPUs (AMD EPYC).", "HSE06-D3(BJ) single point of a molecule in our DFT code, with a search for lower electronic states, 3 runs (2 to 4 atoms): 19 to 23 s each on 8 vCPUs (AMD EPYC).", "ωB97M-V single point of a molecule in our DFT code, with a search for lower electronic states, 3 runs (2 to 4 atoms): 59 to 66 s each on 8 vCPUs (AMD EPYC).", "HSE06-D3(BJ) single point of a molecule in our DFT code, with a search for lower electronic states, 4 runs (4 to 8 atoms): 11 to 13 s each on one H200.", "ωB97M-V single point of a molecule in our DFT code, with a search for lower electronic states, 2 runs (4 to 5 atoms): 16 to 17 s each on one H200.", "r²SCAN+rVV10 single point of a molecule in our DFT code, with a search for lower electronic states (8 atoms): 25 s on 16 vCPUs (AMD EPYC).", "rev-vdW-DF2 single point of a molecule in our DFT code, with a search for lower electronic states (8 atoms): 18 s on 16 vCPUs (AMD EPYC).", "RPBE single point of a molecule in our DFT code, with a search for lower electronic states (8 atoms): 10 s on 16 vCPUs (AMD EPYC).", "ωB97M-V single point of a molecule in our DFT code, with a search for lower electronic states, 2 runs (5 to 8 atoms): 17 s each on one H100.", "r²SCAN+rVV10 single point of the bulk crystal in our DFT code, with a search for lower electronic states (8 atoms): 5 s on 16 vCPUs (AMD EPYC).", "rev-vdW-DF2 single point of the bulk crystal in our DFT code, with a search for lower electronic states (8 atoms): 5 s on 16 vCPUs (AMD EPYC).", "RPBE single point of the bulk crystal in our DFT code, with a search for lower electronic states (8 atoms): 4 s on 16 vCPUs (AMD EPYC).", "HSE06-D3(BJ) single point of the bulk crystal in our DFT code, with a search for lower electronic states (8 atoms): 56 s on 16 vCPUs (AMD EPYC).", "ωB97M-V single point of the bulk crystal in our DFT code, with a search for lower electronic states (8 atoms): 18 s on one H200."]}